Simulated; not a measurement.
{"formula": "Ba2Gd(BO3)2Cl", "space_group": "P2_1/m", "property": "band gap and magnetic moments under pressure", "method": {"name": "r²SCAN, from cells of slightly less and more volume with the shape and atoms relaxed, at 0 K", "program": "dft", "known_error": "In our tests of r²SCAN on nine mostly stiff crystals without moments, the gap's dE/d ln V was on average 1.0 eV from the measured one and its dE/dP 7 meV per GPa, though a soft crystal's error per GPa can be many times that, and those tests say nothing of a magnet's slopes."}, "notes": ["The remaining notes are on the crystal's structure and ground state.", "The gap in r²SCAN is typically 20 to 30% too narrow, by our tests.", "r²SCAN can choose the wrong magnetic order, or give one to a crystal that really has none."], "caution": "Some of these results are doubtful; see the notes after them.", "values": {"gap_slope_with_pressure_meV_per_GPa": null, "gap_slope_with_log_volume_eV": null, "least_direct_gap_slope_with_log_volume_eV": null, "log_moment_slope_with_log_volume": 0.01, "hydrostatic_bulk_modulus_GPa": 69.5}, "structure": {"cell": {"a": 6.478, "b": 5.336, "c": 11.384, "beta": 95.91}, "sites": [["Ba", "2e", 0.0939, 0.25, 0.2084], ["Ba", "2e", 0.3413, 0.25, 0.5735], ["Gd", "2e", 0.3461, 0.25, 0.9114], ["B", "2e", 0.6249, 0.25, 0.2778], ["B", "2e", 0.7894, 0.25, 0.9246], ["O", "2e", 0.4748, 0.25, 0.3545], ["O", "2e", 0.9902, 0.25, 0.9023], ["O", "4f", 0.2893, 0.5292, 0.7584], ["O", "4f", 0.3227, 0.5306, 0.0673], ["Cl", "2e", 0.8497, 0.25, 0.5848]], "relaxed_in": "r²SCAN", "starting_structure": "a calculated one from the Materials Project"}, "ground_state": {"method": "r²SCAN", "program": "dft", "energy_above_hull_meV_per_atom": 0, "band_gap_eV": 4.69, "magnetic_order": "antiferromagnetic"}, "notes_on_the_results": {"notes": ["With 2% less and more volume (steps of 0.02 in ln V), and the shape and atoms relaxed, in the same magnetic order, the pressure changes by +1.45 and −1.33 GPa, which is a bulk modulus of 69.5 GPa. Each 1% of volume changes a by 0.19%, b by 0.20% and c by 0.57%, and the angles too.", "The r²SCAN gap changes by +54 meV when squeezed and by −78 meV when stretched. Those make no single slope. The squeezed side alone gives a dE/d ln V of −2.70 eV and the stretched side −3.91, and neither counts as a result.", "The least direct gap changes by +57 meV when squeezed and by −81 meV when stretched. Those make no single slope. The squeezed side alone gives a dE/d ln V of −2.84 eV and the stretched side −4.05, and neither counts as a result.", "The integral of the spin density's size, which is 0.59 μB per atom, changes by −0.02% when squeezed and by +0.02% when stretched, so d ln m/d ln V is 0.01."]}, "run_times": {"this_property": ["r²SCAN relaxation in a fixed cell, 7 runs (24 atoms, 108 k-points, spin-polarised): from 79 s (4 steps) to 2.6 min (6 steps) on 16 vCPUs (AMD EPYC), summing to 13 min.", "r²SCAN single point with band energies, 3 runs (24 atoms, 108 k-points, bands at 33 k-points, spin-polarised): 55 to 60 s each on 16 vCPUs (AMD EPYC), summing to 2.9 min.", "Together these used 4.3 vCPU-hours."]}}